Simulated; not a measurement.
{"material": "amorphous Al₇₆Zr₂₄ oxynitride with 40% N", "family": "silicate glasses and oxynitrides", "design": {"base": "Al", "second": "Zr", "second_percent": 24, "third": null, "third_percent": 0, "fourth": null, "fourth_percent": 0, "nitrogen": 40}, "nominal_atomic_percent": {"Al": 32.34, "N": 22.98, "O": 34.47, "Zr": 10.21}, "method": "The learned potential PET-MAD-S 1.6 cooled 6 melts of about 101 atoms (starting temperature 3700 to 4200 K) at 80 to 93 K/ps, with its pressure corrected to DFT's, to 45% of their starting temperature, and then to 300 K in a few ps. r²SCAN+rVV10 then relaxed each glass's atoms and volume at 0 K. Springs kept the hot anions from pairing. So fast a quench leaves more disorder than a real glass has, and the composition may really crystallise or unmix. VASP then calculated the cells in r²SCAN+rVV10 at one k-point, without spin. A cell counts as relaxed if no force is over 0.15 eV/Å. A learned potential proposes how the ions follow a strain or a field, and directions in which it slides are pinned. That can leave one cell's modulus a fifth too high. The moduli are Voigt's averages, an upper bound. Neighbours are counted within 1.32 times the cation's usual distance to its three nearest anions, and their means are over the cations. The mean bond length averages each kind of bond's median. The formation energy is from the elements' crystals and molecules, whose runs had their own cutoff and k-meshes, with no correction. The electrons' responses are plain r²SCAN's. The spectrum is of independent electrons on a finer mesh, with the empty bands raised by HSE06's shift. Tauc's line is fitted where α is 30,000 to 200,000 per cm, and no gap is given where it ends well below the cells' lowest transitions. The index is at 633 nm, from ε∞ in a finite field, with that spectrum's dispersion.", "check_against_measurements": {"summary": "Against measurements on dense films and bulk glasses of oxides and oxynitrides, this method's mean error, and its root-mean-square error in a change, were: density 1% low and 5% (45 cases); Young's modulus 18% low and 21% (29 cases); index 1% high and 3% (34 cases); dielectric constant κ 3% low and 37% (76 cases); Tauc gap 13% low and 23% (31 cases, and 1 with no value). Over amorphous materials of all sorts, they were 1% high and 2% for 50 bond lengths, and 1% high and 13% for 53 coordination numbers. No formation energy or thermal conductivity was compared.", "properties": {"density": {"bar": "met", "least_change_taken_as_resolved": "12%"}, "Young's modulus": {"bar": "missed, with an error in a change of 21% (23% among films), against a bar of 11% and 64% for predicting no change", "least_change_taken_as_resolved": "26%"}, "refractive index": {"bar": "missed, with an error in a change of 4.1% among films, against a bar of 3.5% and 19% for predicting no change", "least_change_taken_as_resolved": "7%"}, "dielectric constant κ": {"bar": "missed, with an error in a change of 37% (45% among films), against a bar of 15% and 90% for predicting no change", "least_change_taken_as_resolved": "45%"}, "Tauc gap": {"bar": "missed, with an error in a change of 23%, against a bar of 9% and 39% for predicting no change", "least_change_taken_as_resolved": "26%"}, "mean bond length": {"bar": "missed, with an error in a change of 2.7% among films, against a bar of 2% and 22% for predicting no change", "least_change_taken_as_resolved": "4%"}, "mean coordination number": {"bar": "missed, with an error in a change of 13% (15% among films), against a bar of 10% and 69% for predicting no change", "least_change_taken_as_resolved": "17%"}}}, "density_g_per_cm3": {"mean": 3.85, "standard_error": 0.046, "cells": 6}, "youngs_modulus_gpa": {"mean": 173.141, "standard_error": 2.974, "cells": 6}, "refractive_index": {"mean": 2.045, "standard_error": 0.016, "cells": 4}, "static_dielectric_constant": {"mean": 13.019, "standard_error": 0.676, "cells": 4}, "tauc_gap_ev": {"mean": 4.08, "standard_error": 0.052, "cells": 4}, "mean_coordination": {"mean": 4.607, "standard_error": 0.036, "cells": 6}, "mean_bond_length_angstrom": {"mean": 1.937, "standard_error": 0.005, "cells": 6}, "formation_energy_ev_per_atom": {"mean": -2.498, "standard_error": 0.006, "cells": 6}, "reuss_lower_bound_on_youngs_modulus_gpa": 164.621, "neighbours": {"Al": {"N": {"number": 2.026, "median_distance_angstrom": 1.884}, "O": {"number": 2.2, "median_distance_angstrom": 1.802}}, "N": {"Al": {"number": 2.842, "median_distance_angstrom": 1.884}, "Zr": {"number": 1.05, "median_distance_angstrom": 2.18}}, "O": {"Al": {"number": 2.062, "median_distance_angstrom": 1.802}, "Zr": {"number": 1.029, "median_distance_angstrom": 2.137}}, "Zr": {"N": {"number": 2.355, "median_distance_angstrom": 2.18}, "O": {"number": 3.452, "median_distance_angstrom": 2.137}}}, "spectrum": {"note": "Near and below the gap it includes the defect states that so fast a quench leaves.", "photon_energy_ev": [3.1, 3.6, 4.1, 4.6, 5.1, 5.6, 6.1, 6.6, 7.1], "epsilon_2": [0.0, 0.004, 0.032, 0.306, 1.02, 1.954, 2.575, 3.049, 3.451]}, "notes_on_the_results": {"remarks": ["HSE06's highest filled and lowest empty levels at Γ, which may be a defect's, lie 3.60, 4.24, 3.53, 3.78 eV apart in the cells. It puts the six levels on each side of the gap 0.94 eV further apart, on average, than r²SCAN does.", "Tauc's line is fitted to the cells' mean r²SCAN spectrum of independent electrons, raised by that much, where α is 30,000 to 200,000 cm⁻¹. α first reaches 10,000 cm⁻¹ at 4.30 eV and 100,000 cm⁻¹ at 5.10 eV.", "The cells' own indices are 2.030, 2.059, 2.081, 2.008, and those cells' mean density is 3.842 g/cm³."]}, "run_times": ["melt and quench on the learned potential PET-MAD-S 1.6 (with VASP's single points, to correct its pressure), 6 runs (99 to 101 atoms): 5,916 to 6,649 s each on 4 vCPUs (AMD EPYC).", "r²SCAN+rVV10 relaxation in VASP, 6 runs (99 to 101 atoms): 161 to 403 s each on 16 vCPUs (AMD EPYC, Intel Xeon).", "r²SCAN response to a field in VASP, 4 runs (99 to 101 atoms): 703 to 1,583 s each on 16 vCPUs (AMD EPYC, Intel Xeon).", "r²SCAN+rVV10 force constants in VASP, 4 runs (99 to 101 atoms): 479 to 611 s each on 16 vCPUs (AMD EPYC).", "r²SCAN+rVV10 elastic constants in VASP, 6 runs (99 to 101 atoms): 458 to 905 s each on 16 vCPUs (AMD EPYC, Intel Xeon).", "HSE06 levels in VASP, 4 runs (99 to 101 atoms): 125 to 179 s each on 16 vCPUs (AMD EPYC, Intel Xeon).", "r²SCAN optical spectrum in VASP, 4 runs (99 to 101 atoms): 424 to 707 s each on 16 vCPUs (AMD EPYC, Intel Xeon)."]}